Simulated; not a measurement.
{"material": "amorphous SiO₂/largely crystalline HfO₂ with an oxide layer of Bi", "family": "dipole layers between amorphous silica and largely crystalline hafnia", "design": {"dopant": "Bi", "codopant": null, "share": 50}, "added_cations_1e14_per_cm2": {"Bi": 7.26}, "method": "Learned potentials made this structure. NEP89 quenched the two films, and PET-MAD relaxed them, and then, with every mass set to 25 u, melted the middle of the stack at 5000 K, held it at 3200 K for 4.5 ps, cooled it to 1400 K in 9 ps and then to 100 K, and relaxed it. r²SCAN at 500 eV (PAW, Γ point, dipole correction) then relaxed it for up to 12 steps, towards 0.12 eV/Å. Atoms tagged 0 stayed where the potentials put them, and those tagged 2 moved as one body. The undoped stacks' and crystalline oxides' values were calculated beforehand in the DFT code, with the same PAW files. A threshold shift is the vacuum step of a blank, which is the same stack with a layer of HfO₂, less this stack's.", "check_against_measurements": "This method missed its check: for six elements, differences between mean shifts were 0.32 V off, where 0.25 was allowed and predicting no change gives 0.44. That supports a large change's direction, and not its size. The other quantities are unchecked. No measured shift was compared for Bi.", "limits": "There is no silicon channel, gate metal or fixed charge, and the layer was put at the interface by hand. The potentials have no explicit long-range electrostatics. PET-MAD's energies favour large dipoles more than r²SCAN's do, so it probably exaggerates differences between layers. The slab's free faces can set its gap. The melt's height is fixed by an assumed volume for each oxide, which the added thickness mostly repeats.", "note": "This is one small glass. Its step scatters from glass to glass by 0.6 to 1.2 V, depending on the layer, so only the mean of many is a prediction. A state's shares are as the DFT code divides it among the atoms, and another division would give other shares.", "zero_of_the_shifts": "The blank only adds HfO₂ to HfO₂, which should shift nothing, yet its vacuum step lies 0.26 ± 0.05 V from that of the stack with no layer, for an unknown cause. So the zero of these shifts is unsure by about that much, and those from the blank were mostly more negative than the measured ones.", "threshold_shift_of_all_cells_V": {"mean": -0.673, "standard_error": 0.064, "cells": 128, "mean_from_the_stack_with_no_layer": -0.408}, "r2SCAN": {"vacuum_step_hafnia_less_silica_eV": -0.799, "slab_gap_eV": 3.379, "highest_filled_state_shares": {"O": 0.76, "Si": 0.01, "Hf": 0.03, "Bi": 0.2}, "lowest_empty_state_shares": {"O": 0.45, "Si": 0.01, "Hf": 0.07, "Bi": 0.47}, "threshold_shift_V": -0.891, "largest_force_left_eV_per_angstrom": 0.092, "dopants": {"Bi": {"effective_coordination_number": 3.65, "oxygen_bond_angstrom": 2.184, "share_of_its_oxygens_on_Si": 0.4, "share_of_its_oxygens_on_Hf": 0.6}}, "Si_O_Si_bridges": 42, "oxygens_on_one_Si": 12, "O_O_bonds": 0}, "structure_from_the_learned_potentials": {"cell_angstrom": [10.5, 10.5, 30.0], "elements": "O O O O O O O O O Si O O Si Si O Si Si Si O O O O O O O Si O O O O O Si O O O O O O O O O O Si Si Si O Si O O O Si O O O Si Si O O Si Si Si O Si O Si Si O O Si O Si Si O Hf O O O O O O O Hf Hf O O O Hf Hf O Hf O O O Hf Hf O Hf O O O Hf O O O O O O Hf O O O O Hf O O Hf O Hf Hf O O O O Hf O Hf O O O O O Hf O Hf Hf O Hf Hf O Hf O Hf O O Bi O O O O Bi O Bi O O O O O Bi O Bi Bi Bi O Bi", "tags": "10010001001010111010110111011000110111100011001000000010111011111011000022212112122111212112221111111212121121222111112212211211122222122122212211111111111111111111", "positions_angstrom": [[2.331, 2.49, 10.419], [7.977, 2.748, 7.082], [0.426, 9.484, 7.664], [0.424, 10.115, 12.596], [2.584, 2.646, 5.954], [4.185, 0.449, 6.415], [9.515, 9.741, 5.477], [1.662, 5.554, 10.13], [2.039, 4.202, 7.981], [7.746, 1.691, 8.277], [10.172, 1.413, 10.948], [6.371, 1.012, 7.82], [2.651, 1.101, 9.697], [0.568, 9.525, 6.038], [5.865, 3.782, 13.573], [5.31, 5.154, 9.943], [1.755, 5.925, 11.734], [9.56, 9.828, 8.452], [6.533, 10.218, 10.467], [1.297, 8.131, 5.54], [8.647, 6.148, 10.307], [4.206, 0.71, 9.784], [8.597, 4.931, 5.84], [0.291, 6.594, 11.986], [7.545, 2.074, 9.862], [2.232, 3.322, 13.594], [0.085, 3.268, 6.452], [8.322, 6.127, 12.883], [5.582, 6.497, 10.814], [8.351, 9.051, 7.696], [9.152, 0.88, 8.282], [5.559, 10.349, 7.073], [3.592, 2.679, 13.018], [9.699, 2.34, 17.14], [2.138, 6.81, 7.716], [1.778, 10.385, 10.343], [9.826, 9.505, 10.035], [5.719, 1.767, 11.841], [9.752, 4.185, 11.695], [9.245, 4.48, 8.424], [2.243, 1.184, 8.107], [7.773, 6.522, 7.791], [9.384, 5.745, 11.721], [4.583, 7.487, 11.662], [9.147, 3.828, 6.916], [1.614, 5.299, 5.658], [5.014, 3.106, 12.365], [8.038, 7.598, 5.455], [1.598, 0.23, 5.705], [6.657, 4.666, 9.051], [1.607, 3.85, 6.462], [4.051, 5.562, 8.974], [10.165, 6.702, 6.82], [6.602, 9.758, 5.934], [7.022, 1.139, 11.128], [1.216, 6.734, 6.381], [7.261, 4.179, 18.598], [3.088, 6.806, 11.948], [5.078, 9.855, 9.836], [2.69, 1.112, 6.537], [8.152, 6.022, 14.486], [1.848, 4.57, 12.612], [0.295, 10.453, 10.994], [4.312, 8.761, 10.716], [0.758, 0.548, 13.918], [8.066, 5.465, 8.972], [4.874, 4.055, 11.045], [5.231, 7.885, 13.064], [8.619, 6.443, 6.419], [5.19, 9.317, 8.305], [2.451, 5.576, 8.729], [8.099, 9.102, 6.085], [5.579, 3.928, 22.728], [4.109, 7.428, 24.115], [2.814, 2.181, 24.49], [4.764, 8.227, 16.295], [5.256, 9.178, 24.541], [10.069, 5.58, 17.376], [9.986, 3.624, 19.563], [8.108, 3.93, 22.538], [1.87, 4.069, 18.607], [6.696, 5.678, 23.019], [1.445, 2.181, 23.015], [1.633, 2.211, 20.722], [6.928, 5.76, 20.834], [1.727, 9.182, 20.964], [1.446, 9.18, 23.013], [0.398, 5.604, 19.325], [0.007, 2.178, 24.542], [3.194, 0.343, 20.487], [4.161, 9.113, 19.998], [2.814, 9.183, 24.488], [2.812, 5.684, 24.489], [4.109, 0.428, 24.118], [8.16, 4.047, 20.364], [7.418, 7.496, 18.434], [3.193, 3.832, 20.35], [8.045, 0.888, 12.341], [7.46, 0.357, 18.434], [4.163, 5.736, 20.288], [8.885, 0.462, 17.011], [2.859, 7.43, 22.531], [4.167, 2.03, 20.528], [5.254, 5.677, 24.541], [4.359, 1.947, 16.2], [8.063, 5.681, 24.494], [7.426, 2.165, 20.849], [3.32, 3.522, 16.906], [0.329, 3.931, 22.729], [6.954, 9.176, 20.839], [0.33, 7.43, 22.728], [0.007, 9.18, 24.541], [9.36, 7.43, 24.121], [9.313, 6.91, 15.191], [7.487, 1.051, 15.474], [9.086, 7.609, 17.064], [9.869, 0.653, 19.164], [0.476, 9.184, 19.317], [4.108, 3.927, 24.119], [8.109, 0.43, 22.536], [1.864, 1.999, 17.082], [8.065, 2.182, 24.496], [8.11, 7.429, 22.536], [0.717, 2.159, 18.85], [1.713, 5.577, 20.904], [6.696, 2.18, 23.021], [4.374, 3.744, 18.651], [10.215, 9.314, 17.296], [9.897, 0.36, 14.837], [2.859, 0.43, 22.532], [5.581, 0.43, 22.728], [9.362, 0.428, 24.119], [0.33, 0.43, 22.724], [1.444, 5.681, 23.015], [3.1, 7.441, 20.449], [5.256, 2.179, 24.545], [6.697, 9.179, 23.018], [8.121, 0.295, 20.383], [5.583, 7.429, 22.727], [9.359, 3.929, 24.122], [8.065, 9.182, 24.493], [8.242, 7.442, 20.436], [2.856, 3.93, 22.534], [0.006, 5.68, 24.543], [6.382, 3.147, 15.535], [7.816, 9.117, 16.42], [9.416, 5.748, 20.688], [1.939, 0.222, 18.88], [1.773, 7.43, 18.979], [10.245, 4.032, 15.941], [9.462, 9.187, 20.663], [6.058, 9.091, 17.776], [4.86, 4.765, 16.324], [6.761, 6.524, 15.102], [8.338, 4.451, 15.015], [2.04, 10.467, 14.707], [1.062, 2.151, 13.612], [4.707, 6.741, 14.835], [9.831, 7.433, 18.998], [0.296, 3.158, 10.122], [8.021, 10.113, 13.991], [5.653, 5.474, 18.517], [2.388, 3.948, 15.087], [2.994, 0.26, 16.531]]}, "structure_after_r2SCAN": {"cell_angstrom": [10.5, 10.5, 30.0], "elements": "O O O O O O O O O Si O O Si Si O Si Si Si O O O O O O O Si O O O O O Si O O O O O O O O O O Si Si Si O Si O O O Si O O O Si Si O O Si Si Si O Si O Si Si O O Si O Si Si O Hf O O O O O O O Hf Hf O O O Hf Hf O Hf O O O Hf Hf O Hf O O O Hf O O O O O O Hf O O O O Hf O O Hf O Hf Hf O O O O Hf O Hf O O O O O Hf O Hf Hf O Hf Hf O Hf O Hf O O Bi O O O O Bi O Bi O O O O O Bi O Bi Bi Bi O Bi", "tags": "10010001001010111010110111011000110111100011001000000010111011111011000022212112122111212112221111111212121121222111112212211211122222122122212211111111111111111111", "positions_angstrom": [[2.311, 2.443, 10.435], [7.977, 2.748, 7.082], [0.426, 9.484, 7.664], [0.459, 10.02, 12.529], [2.584, 2.646, 5.954], [4.185, 0.449, 6.415], [9.515, 9.741, 5.477], [1.646, 5.553, 10.115], [2.039, 4.202, 7.981], [7.746, 1.691, 8.277], [10.201, 1.37, 10.928], [6.371, 1.012, 7.82], [2.653, 1.07, 9.691], [0.568, 9.525, 6.038], [5.922, 3.763, 13.494], [5.308, 5.14, 9.937], [1.753, 5.883, 11.724], [9.56, 9.828, 8.452], [6.54, 10.181, 10.443], [1.297, 8.131, 5.54], [8.68, 6.161, 10.278], [4.21, 0.698, 9.795], [8.597, 4.931, 5.84], [0.289, 6.539, 12.007], [7.554, 2.059, 9.862], [2.272, 3.249, 13.512], [0.085, 3.268, 6.452], [8.277, 6.034, 12.797], [5.571, 6.464, 10.832], [8.351, 9.051, 7.696], [9.152, 0.88, 8.282], [5.559, 10.349, 7.073], [3.641, 2.631, 12.96], [9.877, 2.19, 16.963], [2.138, 6.81, 7.716], [1.782, 10.327, 10.28], [9.812, 9.468, 10.021], [5.758, 1.714, 11.834], [9.758, 4.141, 11.623], [9.245, 4.48, 8.424], [2.243, 1.184, 8.107], [7.773, 6.522, 7.791], [9.392, 5.701, 11.682], [4.569, 7.471, 11.655], [9.147, 3.828, 6.916], [1.614, 5.299, 5.658], [5.061, 3.069, 12.315], [8.038, 7.598, 5.455], [1.598, 0.23, 5.705], [6.657, 4.666, 9.051], [1.607, 3.85, 6.462], [4.051, 5.562, 8.974], [10.165, 6.702, 6.82], [6.602, 9.758, 5.934], [7.051, 1.09, 11.112], [1.216, 6.734, 6.381], [7.48, 4.0, 18.388], [3.087, 6.763, 11.952], [5.073, 9.836, 9.838], [2.69, 1.112, 6.537], [8.169, 5.946, 14.404], [1.85, 4.491, 12.54], [0.31, 10.402, 10.952], [4.295, 8.73, 10.692], [0.838, 0.437, 13.844], [8.066, 5.465, 8.972], [4.881, 3.996, 10.989], [5.222, 7.905, 13.043], [8.619, 6.443, 6.419], [5.19, 9.317, 8.305], [2.451, 5.576, 8.729], [8.099, 9.102, 6.085], [5.819, 3.733, 22.524], [4.349, 7.234, 23.911], [3.054, 1.986, 24.286], [4.85, 8.212, 16.194], [5.496, 8.983, 24.337], [10.286, 5.414, 17.167], [10.197, 3.446, 19.369], [8.349, 3.735, 22.334], [2.081, 3.908, 18.435], [6.936, 5.483, 22.815], [1.685, 1.986, 22.812], [1.863, 2.013, 20.52], [7.149, 5.569, 20.624], [1.958, 8.988, 20.754], [1.686, 8.985, 22.809], [0.612, 5.421, 19.126], [0.247, 1.983, 24.338], [3.413, 0.158, 20.283], [4.38, 8.918, 19.798], [3.055, 8.988, 24.284], [3.053, 5.489, 24.285], [4.349, 0.233, 23.914], [8.375, 3.856, 20.158], [7.637, 7.316, 18.252], [3.418, 3.637, 20.162], [8.09, 0.81, 12.296], [7.641, 0.198, 18.283], [4.38, 5.542, 20.107], [9.07, 0.319, 16.842], [3.099, 7.235, 22.327], [4.394, 1.834, 20.324], [5.494, 5.482, 24.337], [4.481, 1.867, 15.973], [8.304, 5.486, 24.291], [7.652, 1.98, 20.656], [3.444, 3.416, 16.749], [0.569, 3.736, 22.525], [7.189, 8.984, 20.628], [0.57, 7.236, 22.524], [0.248, 8.985, 24.337], [9.6, 7.235, 23.917], [9.415, 6.778, 15.024], [7.578, 0.901, 15.37], [9.284, 7.467, 16.898], [10.078, 0.487, 18.988], [0.699, 9.0, 19.117], [4.348, 3.732, 23.915], [8.349, 0.235, 22.332], [2.037, 1.849, 16.9], [8.306, 1.987, 24.292], [8.351, 7.234, 22.333], [0.916, 1.988, 18.658], [1.929, 5.408, 20.702], [6.937, 1.985, 22.817], [4.585, 3.558, 18.455], [10.41, 9.165, 17.124], [9.983, 0.237, 14.757], [3.099, 0.235, 22.328], [5.821, 0.235, 22.525], [9.602, 0.233, 23.915], [0.57, 0.235, 22.521], [1.684, 5.486, 22.811], [3.31, 7.247, 20.246], [5.496, 1.984, 24.341], [6.937, 8.984, 22.814], [8.356, 0.113, 20.198], [5.823, 7.234, 22.524], [9.599, 3.734, 23.918], [8.305, 8.987, 24.29], [8.475, 7.256, 20.241], [3.097, 3.735, 22.33], [0.246, 5.485, 24.339], [6.463, 3.011, 15.42], [8.002, 8.975, 16.272], [9.635, 5.558, 20.487], [2.16, 0.034, 18.664], [1.996, 7.243, 18.761], [10.306, 3.887, 15.714], [9.7, 9.0, 20.47], [6.258, 8.937, 17.687], [4.97, 4.673, 16.171], [6.822, 6.535, 15.031], [8.336, 4.39, 14.949], [2.134, 10.326, 14.574], [1.134, 2.048, 13.554], [4.752, 6.69, 14.781], [10.059, 7.254, 18.809], [0.297, 3.102, 10.072], [8.088, 9.967, 13.9], [5.863, 5.295, 18.354], [2.42, 3.901, 14.997], [3.188, 0.117, 16.343]]}, "run_times": ["melt and quench of 2 cells with the learned potential PET-MAD, 64 runs (164 atoms): 2,056 to 6,137 s each on 4 vCPUs (AMD EPYC, Intel Xeon).", "r²SCAN relaxation, 128 runs (164 atoms): 102 to 1,683 s each on 16 vCPUs (AMD EPYC, Intel Xeon).", "HSE06 single point, 4 runs (164 atoms): 392 to 1,036 s each on 16 vCPUs (AMD EPYC, Intel Xeon)."]}